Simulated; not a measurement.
{"title": "Infrared bands before and after a step. H* + H* → H₂(g), at an atom of a step's edge and the lower terrace's nearest (C–H and Si–H) on H-covered 4H-SiC(0001) with bilayer steps", "sort": "recombinative desorption", "process": "epitaxy on 4H-SiC from the vapour, or its doping, pretreatment or contamination", "equation": "H* + H* → H₂(g)", "surface": "H-covered 4H-SiC(0001) with bilayer steps: the face that ends in Si, with a strip of the top bilayer, four zigzag chains wide, that runs along ⟨11-20⟩ and repeats every eight. The slab is two atomic layers thinner between the strips. The site is at the edge that ends in atoms with one dangling bond each. At the other edge, a top atom of Si is bonded to the lower terrace, and one of C bears two H. The terraces are far narrower than an off-axis wafer's, and only one of the polytype's two sorts of bilayer is on top. Each dangling bond bears H. The site is an atom of a step's edge and the lower terrace's nearest (C and Si), which each bear H. In the equation, * marks a group on the surface.", "series": [{"series": "recombinative desorption, as the site changes (reaction: H* + H* → H₂(g); crystal: 4H-SiC; face: (0001) with bilayer steps; cover of the other sites: H)", "what_changes": "the site", "here": "at an atom of a step's edge and the lower terrace's nearest (C–H and Si–H)"}, {"series": "recombinative desorption, as the reaction changes (crystal: 4H-SiC; face: (0001) with bilayer steps; cover of the other sites: H; site: an atom of a step's edge and the lower terrace's nearest)", "what_changes": "the reaction", "here": "H* + H* → H₂(g), at an atom of a step's edge and the lower terrace's nearest (C–H and Si–H)"}, {"series": "recombinative desorption, as the face changes (reaction: H* + H* → H₂(g); crystal: 4H-SiC; cover of the other sites: H; site: an atom of a step's edge and the lower terrace's nearest)", "what_changes": "the face", "here": "(0001) with bilayer steps, at an atom of a step's edge and the lower terrace's nearest (C–H and Si–H)"}], "method": {"structures": "The slab has 6 atomic layers, and was built at the bulk's r²SCAN+rVV10 lattice constants. Its lowest two layers are held, as is the underside's ending of H. The top's reconstruction and cover were chosen, and weren't tested against others. A learned potential (or in a few steps a rule) proposed the step's product, and r²SCAN+rVV10 in our DFT code relaxed it and the surface before the step. Lower forms may exist. The periodic cell is 12.30 by 21.30 Å at 90°, with about 10 Å of vacuum along z. For this record each method relaxed all but the 96 held atoms again, in that same cell, by our quasi-Newton optimiser on VASP's forces, to 0.015 eV/Å unless a doubt says otherwise.", "dft": "Plane-wave PAW DFT in VASP 6.6.1, with a cutoff of 520 eV, the single k-point (0.25, 0.25), Gaussian smearing of 0.02 eV, a dipole correction, and no spin unless a note says so. A value is r²SCAN+rVV10's unless it names another method.", "vibrations": "Each method's force constants are from central differences of its forces, at ±0.03 Å, or ±0.015 Å for an H on C, N, O, F or another H. Only the atoms whose positions are listed move: the added and the reacting groups, some other groups whose bond to H the step stretches, shortens or turns, and some of the atoms that hold them. The others are held in place, and atoms that a translation of the slab relates share their constants.", "bands": "A band gathers nearby modes with one assignment, and gives their summed intensity and their mean wavenumber, weighted by the intensities of r²SCAN+rVV10's modes. Another method's modes, and those with every moving H replaced by D, are matched by overlap, and left out where that is poor. Modes under 300 cm⁻¹ aren't given, nor the slab's own, nor most that are dark because like groups move out of phase. A band's coupling is the kinetic energy that the held neighbours would have as free masses, as a share of its own. It's stated from 4%, where the band is less sure, and the band is left out from 8%, or from 30% for a ligand's own motion. Some that are given still lie among the slab's own phonons, and would mix with them.", "assignments": "Our code makes the assignments, by each bond's share of the potential energy and the bends' kinetic energies. Shares are rough for bends, and for bonds in a ring or a bridge, so a name with a share under half is unsure too. “On” lists a group's bonded neighbours, and a dash says nothing of a bond's order. Symmetric and antisymmetric compare a bridge's bonds to like atoms, and otherwise the like bonds of the atom that is named first. A force constant is the Cartesian one between the bond's two atoms, along the bond, and not a valence one.", "intensities": "An intensity is the usual double-harmonic one, per mole of cells, for only the named directions of the field. The normal one is from the slope of the whole cell's dipole, so it includes the slab's screening, and is that for a field in the vacuum. That slope is found from the forces in fields of ±0.1 V/Å. The in-plane one sums both directions, from PBEsol's Born charges by perturbation theory, with no dipole correction. These are rough on so few k-points, and what their sum misses zero by is taken off the slab's own heavy atoms. ", "anharmonicity": "“With anharmonicity” is an estimate for stretches of H, which takes each bond as a Morse oscillator whose exponent is from DFT's forces at ±0.06 Å, with one exponent for all of a carbon's H. It's rough for hydrogen-bonded groups."}, "known_errors": ["Against 31 measured bands of groups on semiconductors, r²SCAN+rVV10's wavenumbers (with anharmonicity for stretches of H, and otherwise harmonic) are a median 0.6% off, or 12 cm⁻¹, with 12 too high. 30 are within 6%, and the worst is 7% off. Of 23 differences of 20 cm⁻¹ or more between like bands, 23 have the right sign, and their median error is 30%. That passed our marks, which were a median of 2.5%, nine in ten within 6%, four signs in five, and differences to 50%.", "Intensities weren't checked on surfaces. In 21 measured bands of 8 small gases, r²SCAN+rVV10's are a median 18% off, and lie between 0.7 and 1.6 times the measured ones, which are themselves unsure by 10 to 20%.", "On 10 structures, letting one more shell of atoms move moved the bands above 1200 cm⁻¹ by a median of under 0.1% (at most 0.9%), and moved or split the lower ones by a median 0.7% (at most 7.4%). The former's intensities of over 10 km/mol changed by a median of under 1% (at most 87%).", "On 10 structures, a cutoff of 800 eV with finer grids (or on a metal a finer k-mesh and semicore shells) moved the bands above 1200 cm⁻¹ by a median 0.4% (at most 0.9%), and moved or split the lower ones by a median 0.2% (at most 2.1%). The former's intensities of over 10 km/mol changed by a median 3% (at most 25%).", "Wavenumbers are unscaled, and are for this one structure at rest, with its periodic images moving in phase. Overtones, Fermi resonances, line widths, temperature, other conformers and sites, and coupling to groups that are held are all left out."], "before_the_step": {"moving_atoms": "SiCH₂", "modes_given": "6 of 12", "bands": [{"assignment": "C–H stretch of CH on three Si", "at": "C30", "modes": 1, "harmonic_per_cm": {"r²SCAN+rVV10": 3010, "rev-vdW-DF2": 2925, "PBEsol": 2947}, "with_anharmonicity_per_cm": 2880, "harmonic_with_D_per_cm": 2208, "normal_intensity_km_per_mol": {"r²SCAN+rVV10": 0.0, "rev-vdW-DF2": 0.0, "PBEsol": 0.0}, "in_plane_intensity_km_per_mol": {"PBEsol": 0.0}, "bond_Å": {"r²SCAN+rVV10": 1.101, "rev-vdW-DF2": 1.109, "PBEsol": 1.11}, "force_constant_eV_per_Å2": 29.2}, {"assignment": "Si–H stretch of SiH on three C", "at": "Si50", "modes": 1, "harmonic_per_cm": {"r²SCAN+rVV10": 2164, "rev-vdW-DF2": 2097, "PBEsol": 2095}, "with_anharmonicity_per_cm": 2085, "harmonic_with_D_per_cm": 1555, "bond_Å": {"r²SCAN+rVV10": 1.492, "rev-vdW-DF2": 1.504, "PBEsol": 1.507}, "force_constant_eV_per_Å2": 15.4}, {"assignment": "bend of CH on three Si", "at": "C30", "modes": 2, "harmonic_per_cm": {"r²SCAN+rVV10": 968, "rev-vdW-DF2": 947, "PBEsol": 927}, "range_per_cm": [965, 979], "by_field_per_cm": {"normal": 979, "in_plane": 967}}, {"assignment": "bend of SiH on three C", "at": "Si50", "coupling_percent": 4, "modes": 2, "harmonic_per_cm": {"r²SCAN+rVV10": 811, "rev-vdW-DF2": 782, "PBEsol": 758}, "range_per_cm": [807, 813], "harmonic_with_D_per_cm": 605, "normal_intensity_km_per_mol": {"r²SCAN+rVV10": 0.2, "rev-vdW-DF2": 0.1, "PBEsol": 0.2}}], "strongest_left_out_for_their_coupling": ["antisymmetric Si–C stretch of CH on three Si", "symmetric Si–C stretch of CH on three Si"], "agreement": "rev-vdW-DF2's wavenumbers lie a mean 2.9% below r²SCAN+rVV10's, and it agrees on the order of 1 of 1 pair of bands 20 to 200 cm⁻¹ apart. PBEsol's wavenumbers lie a mean 4.0% below r²SCAN+rVV10's, and it agrees on the order of 1 of 1 pair of bands 20 to 200 cm⁻¹ apart.", "positions_Å": "C30 4.61 9.64 10.87; Si50 3.07 12.43 8.96; H223 4.61 10.65 11.29; H224 3.07 12.46 10.45"}, "difference_spectrum": {"about": "r²SCAN+rVV10's harmonic spectrum of the moving groups alone, after the step less before, for a field along the normal, with Gaussian lines 20 cm⁻¹ wide at half height. These are its largest peaks above 1040 cm⁻¹ that come from the bands given, each as the km/mol of one line of the same height. A band that only shifts makes a loss beside a gain, though one of the two can be too low or too weak to be listed. Gases aren't included. Nor are any groups that were held, whose intensities can change by as much or more, as an adsorbate screens or turns them.", "peaks": [{"per_cm": 2164, "mostly": "Si–H stretch of SiH on three C"}]}, "notes": ["Every method's normal intensities before the step are multiplied by 1.09, a factor from the cell's shape and PBEsol's permittivity, since the dipole correction is too strong in so wide a cell.", "No bands were calculated after the step, where the reacting site has only bare atoms."], "run_times": ["r²SCAN+rVV10 relaxation in VASP, after a rough warm-up in PBEsol (224 atoms): 1,065 s on 32 vCPUs (AMD EPYC).", "r²SCAN+rVV10 force constants and dipole derivatives by finite differences in VASP, after a rough warm-up in PBEsol (224 atoms): 16,398 s on 32 vCPUs (AMD EPYC).", "r²SCAN+rVV10 forces in two fields along the normal in VASP, after a rough warm-up in PBEsol (224 atoms): 1,334 s on 32 vCPUs (AMD EPYC).", "rev-vdW-DF2 relaxation in VASP, after a rough warm-up in PBEsol (224 atoms): 1,215 s on 16 vCPUs (Intel Xeon).", "rev-vdW-DF2 force constants and dipole derivatives by finite differences in VASP, after a rough warm-up in PBEsol (224 atoms): 9,528 s on 16 vCPUs (AMD EPYC).", "rev-vdW-DF2 forces in two fields along the normal in VASP, after a rough warm-up in PBEsol (224 atoms): 1,399 s on 16 vCPUs (Intel Xeon).", "PBEsol relaxation in VASP, after a rough warm-up in PBEsol (224 atoms): 779 s on 16 vCPUs (AMD EPYC).", "PBEsol force constants and dipole derivatives by finite differences in VASP, after a rough warm-up in PBEsol (224 atoms): 5,333 s on 16 vCPUs (AMD EPYC).", "PBEsol Born charges by perturbation theory in VASP, after a rough warm-up in PBEsol (224 atoms): 5,712 s on 16 vCPUs (AMD EPYC).", "PBEsol forces in two fields along the normal in VASP, after a rough warm-up in PBEsol (224 atoms): 1,229 s on 16 vCPUs (Intel Xeon)."]}